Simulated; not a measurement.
{"title": "NH₃(g) → NH₂* + H*, at two bonded surface atoms (bare Ga and bare N) on In₀.₂₅Ga₀.₇₅N(10-10)", "sort": "dissociative adsorption", "process": "epitaxy on In₀.₂₅Ga₀.₇₅N from the vapour, or its doping, pretreatment or contamination", "equation": "NH₃(g) → NH₂* + H*", "surface": "In₀.₂₅Ga₀.₇₅N(10-10): the unreconstructed m-plane. It is clean. The site is two bonded surface atoms (Ga and N), which are bare. In the equation, * marks a group on the surface.", "molecules": ["ammonia"], "series": [{"series": "dissociative adsorption, as the crystal changes (reaction: NH₃(g) → NH₂* + H*; face: (10-10); cover of the other sites: none; site: two bonded surface atoms)", "what_changes": "the crystal", "here": "In₀.₂₅Ga₀.₇₅N, at two bonded surface atoms (bare Ga and bare N)"}, {"series": "dissociative adsorption, as the reaction changes (crystal: In₀.₂₅Ga₀.₇₅N; face: (10-10); cover of the other sites: none; at two bonded surface atoms (bare Ga and bare N))", "what_changes": "the reaction", "here": "NH₃(g) → NH₂* + H*"}], "method": {"slab": "The slab has 6 atomic layers, and was built at the weighted mean of the r²SCAN+rVV10 lattice constants of GaN and InN. Its atoms are in one fixed random arrangement, apart from the site's, and other arrangements would give other values. Its lowest two layers are held, as is the underside's ending of H. The top's reconstruction and cover were chosen, and weren't tested against others. For this record DFT relaxed all but the 48 held atoms of the slab's 112 (Ga₃₇In₁₁N₄₈H₁₆), in a periodic cell of 13.07 by 10.61 Å at 90° (1.39 nm²) that is 22.5 Å high.", "dft": "Plane-wave PAW DFT in our DFT code, with a cutoff of 510 eV (around which the plane waves fade out), a 2×2 mesh of k-points shifted from Γ by 0.5 and 0.5 of a step, Gaussian smearing of 0.02 eV and a dipole correction. Each gas is one molecule in a box, at the same cutoff. Structures were converged on r²SCAN+rVV10's own forces, to 0.03 eV/Å unless a doubt says otherwise, by our optimiser, in which a learned potential only chooses the next point. Each energy is then a single point with a search for lower electronic states, magnetic ones included. The values in HSE06-D3(BJ), rev-vdW-DF2, RPBE and ωB97M-V are such single points on r²SCAN+rVV10's structures, and not those methods' own minima or saddles. RPBE has no dispersion term, so can put a state that dispersion binds, as it does a large adsorbed molecule, far too high.", "search": "Paths were searched with the potential PET-MAD (PET-MAD-S 1.6, learned from r²SCAN without spin), with D3(BJ) added. From 2 choices of reacting atoms it relaxed 102 poses with the bonds half made, tried to climb from 15 of them to saddles, and drove the bonds from 10 other starts, and found 13 paths, repeats included. The choices were of these sorts: NH₂ goes to the Ga atom and H to the N atom; NH₂ goes to the N atom and H to the Ga atom. One of the lowest paths was then tried in DFT. Each saddle has a negative curvature in DFT, and was followed down on both sides. A lower path, or another reaction altogether, may exist. Any barrier between the gas and the path's start wasn't searched for in DFT.", "zero_point_terms": "They are harmonic, from the vibrations of 10 atoms at and around the reacting bonds, with all the others held. Each is for r²SCAN+rVV10's own states, and needn't suit a method whose value is between others.", "warnings": "The optimiser's points go through the program's interface for dynamics, which can warn of a trajectory's energy whenever the search jumps to an unrelated structure. A real change of electronic state at a given structure shows against its single point, and is then listed as a doubt."}, "known_errors": ["This sort of step missed our check against measurements. Against 3 measured activation energies of hydrides' and HCl's sticking on Si(001) and Ge(001), with zero-point terms added and the lowest of our mechanisms for each, r²SCAN+rVV10 was off by 0.33 eV on average (98% of their mean size), and too low in each. On the same structures the error was 0.26 eV (77%) in HSE06-D3(BJ), 0.21 eV (62%) in rev-vdW-DF2, 0.19 eV (57%) in RPBE. An apparent activation energy of sticking is only a rough measure of the saddle's energy from the gas.", "In 94 random steps of this kind, a second search with two to four times the tries found a path more than 0.1 eV lower, or one with no barrier, in 6, where barriers averaged 1.0 eV. Six slower ones hadn't ended, and neither search can find a mechanism that wasn't among its routes.", "On our structures, mostly of non-metals, VASP's single points repeated 133 of r²SCAN+rVV10's barriers to 0.008 eV on average (1% of their mean size), and 159 reaction energies to 0.012 eV (1%). A finer k-mesh moved such values by under 0.01 eV on average (under 1%), and by 0.17 eV at most.", "Energies are electronic ones, extrapolated to no smearing, with no zero-point, thermal or entropy terms and no spin–orbit coupling. They hold for this slab and coverage, and the slab's size wasn't varied for this case."], "reacting_bonds": {"site_and_mechanism": "NH₂ goes to the Ga atom and H to the N atom", "bonds_to_form": ["N113–Ga2", "H114–N6"], "bonds_to_break": ["N113–H114"]}, "outcome": "One saddle was found on the path.", "values": [{"quantity": "barrier", "definition": "The energy of the saddle less that of the adsorbed complex. The path itself starts 0.05 eV above the latter, and no barrier between those two was calculated.", "eV": {"r²SCAN+rVV10": 0.86, "HSE06-D3(BJ)": 0.84, "rev-vdW-DF2": 0.84, "RPBE": 0.79, "ωB97M-V": 0.93}, "agreement": "The slab's 4 methods with dispersion span 0.09 eV, or 10% of r²SCAN+rVV10's value.", "zero_point_term_to_add_eV": {"r²SCAN+rVV10": -0.14}}, {"quantity": "saddle's energy from the gas", "definition": "The energy of the saddle less that of the reactants apart. It's negative where the saddle lies below the gas's level.", "eV": {"r²SCAN+rVV10": -0.77, "HSE06-D3(BJ)": -0.76, "rev-vdW-DF2": -0.64, "RPBE": -0.21, "ωB97M-V": -0.64}, "agreement": "The slab's 4 methods with dispersion agree on the sign, and span 0.13 eV, or 17% of r²SCAN+rVV10's value. RPBE, without dispersion, has the same sign as r²SCAN+rVV10.", "zero_point_term_to_add_eV": {"r²SCAN+rVV10": -0.03}}, {"quantity": "reverse barrier", "definition": "The energy of the saddle less that of the path's end.", "eV": {"r²SCAN+rVV10": 1.24, "HSE06-D3(BJ)": 1.28, "rev-vdW-DF2": 1.17, "RPBE": 1.22, "ωB97M-V": 1.42}, "agreement": "The slab's 4 methods with dispersion span 0.25 eV, or 20% of r²SCAN+rVV10's value.", "zero_point_term_to_add_eV": {"r²SCAN+rVV10": -0.1}}, {"quantity": "adsorption energy", "definition": "The energy of the adsorbed complex less that of the reactants apart. It's negative where the gas binds, before it reacts. Only places near the reacting sites were searched.", "eV": {"r²SCAN+rVV10": -1.62, "HSE06-D3(BJ)": -1.59, "rev-vdW-DF2": -1.47, "RPBE": -1.0, "ωB97M-V": -1.58}, "agreement": "The slab's 4 methods with dispersion agree on the sign, and span 0.15 eV, or 9% of r²SCAN+rVV10's value. RPBE, without dispersion, has the same sign as r²SCAN+rVV10.", "zero_point_term_to_add_eV": {"r²SCAN+rVV10": 0.12}}, {"quantity": "reaction energy", "definition": "The energy of the path's end less that of the reactants apart. It's negative where the step releases energy. The product is the minimum in which this path ends, and may not be the lowest.", "eV": {"r²SCAN+rVV10": -2.01, "HSE06-D3(BJ)": -2.04, "rev-vdW-DF2": -1.81, "RPBE": -1.43, "ωB97M-V": -2.06}, "agreement": "The slab's 4 methods with dispersion agree on the sign, and span 0.25 eV, or 12% of r²SCAN+rVV10's value. RPBE, without dispersion, has the same sign as r²SCAN+rVV10.", "zero_point_term_to_add_eV": {"r²SCAN+rVV10": 0.07}}], "rate_constants": {"about": "log₁₀ of rates in s⁻¹ over one saddle at one site, by harmonic transition-state theory. Each takes its method's energies, and r²SCAN+rVV10's quantum vibrations of the atoms that the zero-point terms cover, with those under 50 cm⁻¹ raised to that. The spread is that of the methods with dispersion. It isn't the whole error, since tunnelling, other paths, anharmonic motion and the other atoms' entropy are left out. None is given where a barrier is too low for the theory, or from a molecule that the method binds by under 3kT. They haven't been checked against measurements, and aren't rates of growth or etching.", "tables": [{"of": "From the adsorbed complex over the saddle. The molecule can desorb instead, so this doesn't rank gases by how readily they react.", "rates": [{"celsius": 700, "log10_per_second": {"r²SCAN+rVV10": 9.3, "HSE06-D3(BJ)": 9.4, "rev-vdW-DF2": 9.4, "RPBE": 9.7, "ωB97M-V": 8.9}, "spread_in_decades": 0.5}, {"celsius": 900, "log10_per_second": {"r²SCAN+rVV10": 10.0, "HSE06-D3(BJ)": 10.1, "rev-vdW-DF2": 10.1, "RPBE": 10.3, "ωB97M-V": 9.7}, "spread_in_decades": 0.4}, {"celsius": 1100, "log10_per_second": {"r²SCAN+rVV10": 10.5, "HSE06-D3(BJ)": 10.6, "rev-vdW-DF2": 10.6, "RPBE": 10.7, "ωB97M-V": 10.2}, "spread_in_decades": 0.4}]}, {"of": "Backwards from the path's end over the saddle.", "rates": [{"celsius": 700, "log10_per_second": {"r²SCAN+rVV10": 6.7, "HSE06-D3(BJ)": 6.5, "rev-vdW-DF2": 7.1, "RPBE": 6.8, "ωB97M-V": 5.8}, "spread_in_decades": 1.3}, {"celsius": 900, "log10_per_second": {"r²SCAN+rVV10": 7.8, "HSE06-D3(BJ)": 7.6, "rev-vdW-DF2": 8.1, "RPBE": 7.8, "ωB97M-V": 7.0}, "spread_in_decades": 1.1}, {"celsius": 1100, "log10_per_second": {"r²SCAN+rVV10": 8.5, "HSE06-D3(BJ)": 8.4, "rev-vdW-DF2": 8.8, "RPBE": 8.6, "ωB97M-V": 7.8}, "spread_in_decades": 1.0}]}]}, "states": {"about": "All of these are r²SCAN+rVV10's, unless a key names another method. An atom's number is its place in the cell, and a bonded neighbour is any atom within about 1.3 times the sum of the covalent radii, which at a saddle can be a mere contact. Energies count from the surface before the step, with any arriving gas far away. An imaginary wavenumber is from DFT's curvature along a direction that the optimiser's model gave, so its size is a lower limit. Stiff vibrations are the harmonic ones above 1300 cm⁻¹, of the atoms around the reacting bonds alone. A slab's gap and edges are those of the whole thin slab at its k-points, surface states and underside included, so they aren't the material's own. Those points omit Γ, so they can overstate even the slab's gap, and serve only to compare states. Where a molecule has no bound empty level, its LUMO is a state of its box. The dipole is the whole cell's, and is positive where its positive end is on top.", "in_order": [{"state": "the surface before the step", "is": "a minimum", "bonded_neighbours_Å": {"Ga2": "N6 1.82, N22 1.91, N23 1.94", "N6": "Ga2 1.82, Ga26 1.90, In27 2.08"}, "bader_charges_e": {"Ga2": 1.53, "N6": -1.55}, "gap_eV": {"r²SCAN+rVV10": 1.93, "HSE06-D3(BJ)": 2.69}, "band_edges_from_the_vacuum_eV": {"r²SCAN+rVV10": {"highest_filled": -5.71, "lowest_empty": -3.78}, "HSE06-D3(BJ)": {"highest_filled": -6.1, "lowest_empty": -3.41}}, "dipole_e_Å": 0.27}, {"state": "the arriving gas", "is": "a molecule of NH₃", "lengths_Å": {"N113–H114": 1.01}, "stiff_vibrations_per_cm": [1670, 1671, 3473, 3592, 3595], "bonded_neighbours_Å": {"N113": "H114 1.01, H115 1.01, H116 1.01", "H114": "N113 1.01"}, "bader_charges_e": {"N113": -1.05, "H114": 0.35}, "homo_lumo_gap_eV": {"r²SCAN+rVV10": 6.23, "HSE06-D3(BJ)": 6.76}}, {"state": "the adsorbed complex", "is": "a minimum off the path, the lowest that was found with the gas whole, which may lie at another site", "energy_eV": -1.62, "lengths_Å": {"N113–H114": 1.01, "N113–Ga9": 2.06, "H116–N5": 1.91}, "stiff_vibrations_per_cm": [1625, 1663, 2912, 3493, 3565], "bonded_neighbours_Å": {"N5": "Ga1 1.83, Ga26 1.91, Ga25 1.91", "Ga9": "N13 1.84, N30 1.96, N29 1.96, N113 2.06", "N113": "H114 1.01, H115 1.02, H116 1.05, Ga9 2.06", "H114": "N113 1.01", "H116": "N113 1.05"}, "bader_charges_e": {"N5": -1.6, "Ga9": 1.66, "N113": -1.18, "H114": 0.4, "H116": 0.48, "sum over the atoms from the gas": 0.1}, "gap_eV": {"r²SCAN+rVV10": 1.81, "HSE06-D3(BJ)": 2.58}, "dipole_e_Å": 0.74, "other_bonds_since_the_reactants": "Ga9–N113 formed"}, {"state": "the path's start", "is": "a minimum", "energy_eV": -1.58, "lengths_Å": {"N113–Ga2": 2.06, "H114–N6": 3.55, "N113–H114": 1.01}}, {"state": "the saddle", "is": "a saddle", "energy_eV": -0.77, "lengths_Å": {"N113–Ga2": 1.98, "H114–N6": 1.39, "N113–H114": 1.27}, "angles_deg": {"H114–N113–Ga2": 72, "N113–H114–N6": 138}, "imaginary_wavenumber_per_cm": 1381, "stiff_vibrations_per_cm": [1506, 1520, 1721, 3493, 3591], "bonded_neighbours_Å": {"Ga2": "N22 1.93, N6 1.95, N23 1.95, N113 1.98, H114 2.00", "N6": "Ga26 1.89, Ga2 1.95, In27 2.08", "N113": "H116 1.01, H115 1.01, H114 1.27, Ga2 1.98", "H114": "N113 1.27, Ga2 2.00"}, "bader_charges_e": {"Ga2": 1.67, "N6": -1.59, "N113": -1.25, "H114": 0.49, "sum over the atoms from the gas": 0.01}, "gap_eV": {"r²SCAN+rVV10": 1.97, "HSE06-D3(BJ)": 2.72}, "dipole_e_Å": 0.59}, {"state": "the path's end", "is": "a minimum", "energy_eV": -2.01, "lengths_Å": {"N113–Ga2": 1.85, "H114–N6": 1.02, "N113–H114": 2.9}, "stiff_vibrations_per_cm": [1562, 3445, 3491, 3581], "bonded_neighbours_Å": {"Ga2": "N113 1.85, N22 1.96, N6 1.97, N23 2.02", "N6": "H114 1.02, Ga26 1.96, Ga2 1.97, In27 2.13", "N113": "H115 1.01, H116 1.01, Ga2 1.85", "H114": "N6 1.02"}, "bader_charges_e": {"Ga2": 1.69, "N6": -1.46, "N113": -1.29, "H114": 0.37, "sum over the atoms from the gas": -0.21}, "gap_eV": {"r²SCAN+rVV10": 1.97, "HSE06-D3(BJ)": 2.73}, "dipole_e_Å": 0.29}]}, "structures": {"about": "Positions in Å of the reacting groups and the atoms that hold them, with the vacuum along +z. The slab is periodic in its plane, so two bonded atoms may be printed a cell apart. The minima and saddles are r²SCAN+rVV10's.", "the path's start": "Ga2 4.84 2.72 14.23; N6 4.68 4.56 14.36; N22 3.22 1.87 13.52; N23 6.54 2.12 13.40; Ga26 3.18 5.24 13.43; In27 6.48 5.22 13.59; N113 4.93 1.62 15.97; H114 4.19 1.87 16.62; H115 5.81 1.69 16.47; H116 4.80 0.64 15.65", "the saddle": "Ga2 4.86 2.67 14.20; N6 4.67 4.60 14.33; N22 3.23 1.87 13.53; N23 6.55 2.11 13.39; Ga26 3.16 5.26 13.40; In27 6.51 5.23 13.57; N113 4.88 2.93 16.16; H114 4.70 4.06 15.62; H115 5.75 2.81 16.68; H116 4.12 2.54 16.72", "the path's end": "Ga2 4.84 2.60 14.40; N6 4.67 4.56 14.32; N22 3.24 1.88 13.52; N23 6.54 2.15 13.38; Ga26 3.12 5.26 13.35; In27 6.55 5.21 13.55; N113 4.88 2.07 16.17; H114 4.52 4.81 15.30; H115 5.69 2.35 16.71; H116 4.77 1.07 16.28"}, "run_times": ["relaxations with the learned potential PET-MAD and D3(BJ) (112 atoms): 39 s on 8 vCPUs (AMD EPYC).", "search for the step's paths with the learned potential PET-MAD and D3(BJ) (116 atoms): 2,252 s on 16 vCPUs (AMD EPYC).", "r²SCAN+rVV10 relaxation in our DFT code, with the learned potential PET-MAD choosing the steps, 4 runs (112 to 116 atoms): 63 to 215 s each on 16 vCPUs (AMD EPYC, Intel Xeon).", "r²SCAN+rVV10 single point in our DFT code, with a search for lower electronic states, 7 runs (112 to 116 atoms): 118 to 195 s each on 16 vCPUs (AMD EPYC, Intel Xeon, Intel Xeon 6975P-C).", "r²SCAN+rVV10 relaxation of a molecule in our DFT code, with the learned potential PET-MAD choosing the steps (4 atoms): 12 s on 8 vCPUs (AMD EPYC).", "r²SCAN+rVV10 single point of a molecule in our DFT code, with a search for lower electronic states (4 atoms): 13 s on 8 vCPUs (AMD EPYC).", "r²SCAN+rVV10 search for saddles and their ends in our DFT code, with the learned potential PET-MAD choosing the steps (116 atoms): 486 s on 16 vCPUs (AMD EPYC).", "rev-vdW-DF2 single point of a molecule in our DFT code, with a search for lower electronic states (4 atoms): 10 s on 8 vCPUs (AMD EPYC).", "RPBE single point of a molecule in our DFT code, with a search for lower electronic states (4 atoms): 6 s on 8 vCPUs (AMD EPYC).", "HSE06-D3(BJ) single point of a molecule in our DFT code, with a search for lower electronic states (4 atoms): 11 s on 8 vCPUs (AMD EPYC).", "ωB97M-V single point of a molecule in our DFT code, with a search for lower electronic states (4 atoms): 32 s on 8 vCPUs (AMD EPYC).", "rev-vdW-DF2 single point in our DFT code, with a search for lower electronic states (112 atoms): 108 s on 16 vCPUs (AMD EPYC).", "RPBE single point in our DFT code, with a search for lower electronic states (112 atoms): 76 s on 16 vCPUs (Intel Xeon).", "HSE06-D3(BJ) single point in our DFT code, with a search for lower electronic states (112 atoms): 26 s on one H100.", "ωB97M-V single point in our DFT code, with a search for lower electronic states (112 atoms): 56 s on one H100.", "rev-vdW-DF2 single points on 3 structures in our DFT code, with a search for lower electronic states (116 atoms): 442 s on 16 vCPUs (AMD EPYC 9755).", "RPBE single points on 3 structures in our DFT code, with a search for lower electronic states (116 atoms): 366 s on 16 vCPUs (Intel Xeon).", "HSE06-D3(BJ) single points on 3 structures in our DFT code, with a search for lower electronic states (116 atoms): 77 s on one H100.", "ωB97M-V single points on 3 structures in our DFT code, with a search for lower electronic states (116 atoms): 185 s on one H100.", "r²SCAN+rVV10 force constants by finite differences in our DFT code, 4 runs (112 to 116 atoms): 1,305 to 2,527 s each on 16 vCPUs (Intel Xeon).", "r²SCAN+rVV10 force constants by finite differences in our DFT code (4 atoms): 40 s on 8 vCPUs (AMD EPYC)."]}